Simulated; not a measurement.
{"formula": "Sr2YSbO6", "space_group": "R-3", "property": "electronic permittivity and Born charges", "method": {"name": "HSE06 perturbation theory, with the ions held, on the structure from r²SCAN", "program": "dft", "known_error": "In our tests of HSE06 on 19 crystals without moments, the electronic permittivity was typically 2% from the measured one, and at worst 35% too low."}, "notes": ["The indices and the reflectance, at normal incidence, hold well below the gap and above the vibrations, and the polarisability is by Clausius and Mossotti's relation. A single permittivity is a mean over directions, and the single index and the reflectance follow from the mean electronic permittivity. The principal indices are listed lowest first, and the birefringence is their spread.", "Tensors have x along a and y in the plane of a and b, and a Born tensor is that of the atom at its site's listed position, with a row for each direction of the field.", "The structure's stability wasn't tested in HSE06.", "The values leave out spin–orbit coupling.", "The remaining notes are on the crystal's structure and ground state.", "The gap in r²SCAN is typically 20 to 30% too narrow, by our tests."], "caution": "The crystal's structure or ground state is in some doubt; see the notes after the results.", "structure": {"cell": {"a": 5.874, "c": 14.157}, "sites": [["Sr", "6c", 0, 0, 0.254], ["Y", "3a", 0, 0, 0], ["Sb", "3b", 0, 0, 0.5], ["O", "18f", 0.0233, 0.4427, 0.2471]], "relaxed_in": "r²SCAN", "starting_structure": "a calculated one from the Alexandria database"}, "values": {"electronic_permittivity": 3.56, "refractive_index": 1.89, "principal_refractive_indices": [1.872, 1.895, 1.895], "birefringence": 0.023, "reflectance_below_the_gap": 0.094, "electronic_polarisability_Å3_per_formula_unit": 15.5, "electronic_permittivity_tensor": [[3.59, 0, 0], [0, 3.59, 0], [0, 0, 3.5]], "born_charges_e": [{"site": "Sr", "mean": 2.49, "tensor": [[2.54, 0.01, 0], [-0.01, 2.54, 0], [0, 0, 2.4]]}, {"site": "Y", "mean": 4.05, "tensor": [[4.16, -0.29, 0], [0.29, 4.16, 0], [0, 0, 3.82]]}, {"site": "Sb", "mean": 4.84, "tensor": [[4.82, 0.19, 0], [-0.19, 4.82, 0], [0, 0, 4.89]]}, {"site": "O", "mean": -2.31, "tensor": [[-2.52, -0.38, 0.55], [-0.4, -2.17, 0.37], [0.61, 0.36, -2.25]]}]}, "ground_state": {"method": "r²SCAN", "program": "dft", "energy_above_hull_meV_per_atom": 7, "magnetic_order": "none"}, "notes_on_the_results": {"notes": ["The remaining notes are on the crystal's structure and ground state.", "The crystal lies 7 meV per atom above another structure of this formula, one from the Materials Project in space group P2_1/c."]}, "run_times": {"this_property": ["HSE06 single point (10 atoms, 16 k-points): 7 s on 16 vCPUs (Intel Xeon).", "HSE06 DFPT permittivity and Born charges with their ground state (10 atoms, 16 k-points, further k-points of its own for the field's response): 24 s on 16 vCPUs (Intel Xeon).", "Together these used 8.3 vCPU-minutes."]}}